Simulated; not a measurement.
{"series": "The resistance of grain boundaries in CoSi (B20): twins by 180° on planes through [-111]", "what_changes": "twice the plane's angle to (110). A member keeps its usual name, which may be another description of the same boundary.", "about": "These values are gathered from the members' own records, and the series may have further members that aren't given here. A pair of members is compared in the methods that have both. The methods disagree on it if two put it in opposite orders, each by more than any stated margin, and it's otherwise too close to tell if one is within that margin. Signs are counted likewise. A percentage is null where the mean size is within the margin. Agreement between methods doesn't show that they're right.", "quantities": [{"quantity": "the specific resistance at 300 K, in fΩ m²", "methods_and_checks": ["Landauer transmission from plane-wave DFT, in r²SCAN, PBEsol and LDA, across one flat, ordered boundary that r²SCAN relaxed from potentials' proposals. The resistance leaves out the perfect crystals' ballistic one. We found no usable measurement of the resistance of a boundary or fault in such a compound. On elemental metals' clean boundaries this method missed its lab check, as in earlier studies, since real polycrystals resisted up to several times as much."], "members": [{"member": "Σ7 (321) twin boundary, at 38.2°", "note": "In r²SCAN, PBEsol and LDA: a crystal has few channels. In r²SCAN: the program warned of cutoff below recommended. In PBEsol and LDA: the program warned of lost moment.", "r²SCAN": 36.1, "PBEsol": 31.1, "LDA": 29.0}, {"member": "Σ3 (112) twin boundary, at 60.0°", "note": "In r²SCAN, PBEsol and LDA: a crystal has few channels. In r²SCAN: the program warned of cutoff below recommended. In PBEsol and LDA: the program warned of lost moment.", "r²SCAN": 38.3, "PBEsol": 20.8, "LDA": 19.9}], "agreement": {"margin": 0.02, "all methods": {"on_each_member's_sign": {"agree": 2, "disagree": 0}, "on_each_pair's_order": {"agree": 0, "disagree": 1}}, "PBEsol against r²SCAN": {"on_each_member's_sign": {"agree": 2, "disagree": 0}, "on_each_pair's_order": {"agree": 0, "disagree": 1}, "mean_difference": -11.2, "mean_absolute_difference_as_percent_of_the_mean_size": 30.2, "mean_absolute_difference_in_changes_between_members_as_percent_of_their_mean_size": 568.2}, "LDA against r²SCAN": {"on_each_member's_sign": {"agree": 2, "disagree": 0}, "on_each_pair's_order": {"agree": 0, "disagree": 1}, "mean_difference": -12.8, "mean_absolute_difference_as_percent_of_the_mean_size": 34.3, "mean_absolute_difference_in_changes_between_members_as_percent_of_their_mean_size": 513.6}}}]}